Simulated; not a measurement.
{"formula": "LiErO2", "space_group": "P2_1/c", "property": "refractive index and optical absorption", "method": {"name": "r²SCAN by independent particles, moved to HSE06's gap, without excitons, local fields, phonons or spin–orbit coupling", "program": "our DFT code"}, "notes": ["The 4f electrons of Er are held in the core, so every transition from or to them is missing, and the real crystal can absorb light below these onsets.", "The remaining notes are on the crystal's structure and ground state.", "A real form can lie above another if it is made at high pressure or temperature. DFT can also misrank two forms, as r²SCAN puts rutile above anatase, and hcp Co above bcc.", "Er is calculated as trivalent, with its 4f electrons held in the core, so their moment and levels are left out. Its PAW file is pslibrary's, regenerated with an added f projector that was set by agreement with VASP.", "The gap in r²SCAN is usually too narrow, but the 4f levels that are left out, above all Pr's and Tb's, can really lie inside a wide gap, and make the real one narrower still."], "caution": "The crystal's structure or ground state is in some doubt; see the notes after the results.", "values": {"refractive_index_at_long_wavelengths": 1.82, "electronic_permittivity": 3.3, "refractive_index_at_589_nm": 1.84, "refractive_index_at_589_nm_by_polarisation": {"along b": 1.83, "at 50° from a": 1.84, "at 21° from c": 1.86}, "birefringence_at_long_wavelengths": 0.023, "birefringence_at_589_nm": 0.025, "abbe_number": 47, "onset_of_direct_absorption_at_1_per_μm_eV": 5.97, "onset_above_band_gap_eV": 0.17, "onset_of_direct_absorption_at_10_per_μm_eV": 6.84, "direct_absorption_at_589_nm_per_μm": 0, "efficiency_of_an_ideal_solar_cell_0.5_μm_thick_by_direct_absorption_percent": 0.0}, "structure": {"cell": {"a": 6.078, "b": 6.09, "c": 6.158, "beta": 119.01}, "sites": [["Li", "4e", 0.2115, 0.1543, 0.4395], ["Er", "4e", 0.2653, 0.6302, 0.5198], ["O", "4e", 0.0453, 0.6091, 0.7361], ["O", "4e", 0.4906, 0.1692, 0.1596]], "relaxed_in": "r²SCAN", "starting_structure": "a measured one from the Crystallography Open Database"}, "ground_state": {"method": "r²SCAN", "program": "our DFT code", "energy_above_hull_meV_per_atom": 13, "magnetic_order_without_4f_moments": "none"}, "notes_on_the_results": {"notes": ["Every transition is moved up by 0.96 eV, which makes the least direct gap 5.81 eV, as in HSE06. That is also its band gap, to within 0.02 eV.", "The transition across r²SCAN's least direct gap, at Γ, is allowed: its Kane energy 2|p|²/m is 1.45 eV, as a mean over polarisations.", "Some polarisation reaches 1 per μm at 5.83 eV, and at 6.11 eV all of them do, a spread of 0.28 eV. The first polarisation lies nearly perpendicular to the bc plane and the last at 6° from c, 78° apart.", "Up to 13 eV, the mean ε₂, smoothed, has a peak of 6.0 at 8.4 eV.", "The onsets share the error of HSE06's gap. In our tests on crystals other than halides to which it gave 4 to 6 eV, HSE06 missed 14 measured band gaps by 0.4 eV on average, nearly always too narrow, and 28 edges of absorption by as much, either way.", "The remaining notes are on the crystal's structure and ground state.", "The crystal lies 13 meV per atom above another structure of this formula, one built by analogy with a form of LiDyO₂, in space group Pnma."], "on_the_method": {"known_error": "We have no test with 4f electrons held in the core, and in our tests on 54 other crystals with direct gaps over 1.2 eV, it missed the refractive index measured below the gap by 3% on average."}}, "run_times": {"this_property": ["Our DFT code, HSE06 single point with band energies (16 atoms, 3×3×3 k-mesh, bands at 9 k-points): 1.8 min on 16 vCPUs (AMD EPYC).", "Our DFT code, r²SCAN single point with independent-particle optics, 2 runs (16 atoms, 96 k-points): 20 s (1 k-point for the optics, 50 empty bands) and 4.0 min (65 empty bands) on 4 vCPUs (AMD EPYC).", "Together these used 46 vCPU-minutes."]}}